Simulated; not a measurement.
{"formula": "Tl2AuTaS4", "space_group": "Fddd", "property": "relaxed structure and formation energy", "method": {"name": "r²SCAN+rVV10", "program": "our DFT code"}, "notes": ["A learned potential took the relaxation's first steps, and DFT finished it. No distortion of lower symmetry was looked for, except any that an order of spins or orbitals brings, so the crystal may be unstable against one.", "The values with spin–orbit coupling rest on a further run, with no atom moved. All the others leave it out. In our tests on six compounds, our DFT code and VASP differed by 0.01 eV per atom on average in the coupling's effect on the formation energy.", "The hull is built from a list of measured and predicted phases of these elements, in the same method. Most of those were relaxed by a learned potential and then loosely by DFT, which in a few left the potential's cell as it was.", "In our tests the cohesive energies of 22 transition metals missed by 0.4 eV per atom on average, and a compound carries its elements' errors in proportion.", "Without spin–orbit coupling, which lowers free atoms of Tl, Pb, Bi and Po, the cohesive energy is too high.", "The formation energy is relative to hcp Tl, fcc Au, bcc Ta and orthorhombic S₈.", "Our list of phases has no other structure of this formula, so none was compared.", "The gap in r²SCAN+rVV10 is typically 20 to 30% too narrow, by our tests.", "With spin–orbit coupling a gap in r²SCAN+rVV10 is usually too narrow, so it needn't be nearer the real one than the gap without."], "structure": {"origin_choice": 2, "cell": {"a": 5.806, "b": 13.053, "c": 22.232}, "sites": [["Tl", "16g", 0.125, 0.125, 0.4456], ["Au", "8a", 0.125, 0.125, 0.125], ["Ta", "8b", 0.125, 0.125, 0.625], ["S", "32h", 0.0911, 0.2712, 0.9359]], "relaxed_in": "r²SCAN+rVV10", "before_relaxation": {"source": "a calculated one from the Alexandria database", "space_group": "Fddd", "origin_choice": 2, "cell": {"a": 5.869, "b": 13.67, "c": 22.646}, "sites": [["Tl", "16g", 0.125, 0.125, 0.4492], ["Au", "8a", 0.125, 0.125, 0.125], ["Ta", "8b", 0.125, 0.125, 0.625], ["S", "32h", 0.0896, 0.2752, 0.9353]]}}, "values": {"formation_energy_eV_per_atom": -0.66, "energy_above_hull_meV_per_atom": 64, "cohesive_energy_eV_per_atom": 4.31, "band_gap_eV": 1.85, "gap_is_direct": false, "least_direct_gap_eV": 2.16, "density_g_per_cm3": 7.21, "volume_Å3_per_atom": 26.33, "magnetic_order": "none", "formation_energy_with_spin_orbit_eV_per_atom": -0.616, "band_gap_with_spin_orbit_eV": 1.68, "least_direct_gap_with_spin_orbit_eV": 1.99, "dimensions_of_bonding": 3, "is_polar": false, "nearest_neighbours_Å": {"Ta–S": 2.29, "Au–S": 2.53, "Tl–S": 3.22}, "neighbours": {"Tl": "8 S at 3.22 to 3.65 Å", "Au": "4 S at 2.53 Å and 2 Ta at 2.90 Å [AuS₄ tetrahedron, angles 99 to 115°]", "Ta": "4 S at 2.29 Å and 2 Au at 2.90 Å [TaS₄ tetrahedron, angles 107 to 114°]", "S": "1 Ta at 2.29 Å, 1 Au at 2.53 Å (Ta–S–Au 74°) and 4 Tl at 3.22 to 3.65 Å"}, "shortest_distances_of_other_pairs_Å": {"Tl–Au": 3.9, "Tl–Ta": 3.9}, "lowest_mixture_of_other_formulas": [{"formula": "TlTaS3", "space_group": "Pnma", "share_of_atoms": 0.469, "formation_energy_eV_per_atom": -0.959, "structure_is_from": "the Materials Project"}, {"formula": "Tl2Au4S3", "space_group": "Pmmn", "share_of_atoms": 0.281, "formation_energy_eV_per_atom": -0.273, "structure_is_from": "the Materials Project"}, {"formula": "Tl3TaS4", "space_group": "I-43m", "share_of_atoms": 0.25, "formation_energy_eV_per_atom": -0.79, "structure_is_from": "the Materials Project"}], "energy_above_that_mixture_meV_per_atom": 64}, "notes_on_the_results": {"notes": ["Through its 8 S, Tl shares faces with 2 Tl, edges with 6 Tl, 2 Au and 3 Ta, and corners with 4 Tl, 4 Au and 2 Ta. Through its 4 S, Au shares edges with 4 Tl and 2 Ta, and corners with 8 Tl. Through its 4 S, Ta shares edges with 6 Tl and 2 Au, and corners with 4 Tl.", "No moments survive from a start with parallel spins.", "The band gap is indirect, from a point near k = (0.28, 0, 0) to a point near k = (0, 0.65, 0). The least direct gap lies at a point near k = (0, 0.55, 0). Here k is in the reciprocal axes of the conventional cell."], "on_the_method": {"known_error": "On compounds with a large volume per atom in our tests, it missed measured formation enthalpies by 0.06 eV per atom and volumes by 1.7% on average. Its competing phases and elements may have used any of our builds. Put on one zero, their energies agreed within 0.13 meV per atom in nine of ten, but about one magnetic run in fifty ended in another state."}}, "run_times": {"relaxation_and_ground_state": ["The learned potential PET-MAD, first guess at the structure, which DFT may not use (16 atoms): 18 s on 4 vCPUs (AMD EPYC).", "Our DFT code, r²SCAN+rVV10 single point, 2 runs (16 atoms, 20 k-points): 19 s and 28 s (spin-polarised) on 4 vCPUs (Intel Xeon).", "Our DFT code, r²SCAN+rVV10 relaxation, 2 runs (16 atoms): 12 s (20 k-points, 8 steps) and 16 s (120 k-points, 2 steps) on 16 vCPUs (Intel Xeon).", "Our DFT code, r²SCAN+rVV10 single point with band energies, 2 runs (16 atoms, 20 k-points): 11 s (bands at 43 k-points) and 12 s (bands at 38 k-points) on 16 vCPUs (Intel Xeon).", "Our DFT code, r²SCAN+rVV10+SOC single point with band energies, 2 runs (16 atoms, 20 k-points): 26 s (bands at 13 k-points) and 59 s (with a search for the band edges over many further k-points) on 16 vCPUs (Intel Xeon).", "Together these used 41 vCPU-minutes."]}}